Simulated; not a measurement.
{"formula": "ScMgAu2Si2", "space_group": "P-6m2", "property": "optical response and colour of a metal", "method": {"name": "r²SCAN", "program": "dft", "known_error": "In our tests on 21 metals, its reflectance near 633 nm missed the measured one by 4 percentage points in the median, but by 19 to 28 in copper, TiN and AuAl₂, and in an earlier test by 38 in VN."}, "notes": ["The spectrum is that of independent particles, without local fields or spin–orbit coupling. The free electrons' damping isn't calculated, but taken as 0.1 eV. The transitions between bands are smeared by 0.1 eV, and their lifetimes, which would smooth peaks and dips, are left out.", "A reflectance is a flat surface's at normal incidence, and the colour is that of its mirror reflection in daylight. They and ε are means over polarisations. The film is free-standing and has that mean ε, and the sunlight is AM1.5G. The sphere is far smaller than the wavelength, and a value for a range is a mean over photon energy.", "r²SCAN puts the filled d bands of Au too high, so any transitions from them begin too low, in a true metal by some tenths of an eV.", "The lowest plasmon is taken as the first energy at which ε₁ rises through zero with an ε₂ under 2, or under 5 if that zero is sharp. The strongest peak of energy loss can lie far higher. Over 8 eV ε₁ often grazes zero, so the plasmon can be many eV wide, and another zero could have counted. Its energy hasn't been tested against measurement."], "structure": {"cell": {"a": 4.189, "c": 6.906}, "sites": [["Sc", "1a", 0, 0, 0], ["Mg", "1b", 0, 0, 0.5], ["Au", "2h", "1/3", "2/3", 0.2832], ["Si", "2i", "2/3", "1/3", 0.1978]], "relaxed_in": "r²SCAN", "starting_structure": "a calculated one, made by putting other elements into a structure from the Materials Project or the Crystallography Open Database and relaxing it with the learned potential PET-OMat"}, "values": {"unscreened_plasma_energy_of_free_electrons_eV": 4.49, "least_unscreened_plasma_energy_over_polarisations_eV": 4.09, "polarisation_of_plasmon_and_onset": "across c", "lowest_plasmon_eV": 16.68, "interband_onset_eV": null, "reflectance_percent": {"450 nm": 48, "550 nm": 49, "633 nm": 46, "650 nm": 45}, "permittivity_at_633_nm": {"ε1": 12, "ε2": 19}, "interband_ε2": {"0.5 eV": 25, "0.75 eV": 21, "1 eV": 10, "1.25 eV": 8.4, "1.5 eV": 12, "2 eV": 19, "3 eV": 18, "5 eV": 8.5}, "colour_CIELAB": {"L*": 75, "a*": -2, "b*": 0, "C*": 2}, "sunlight_absorbed_by_an_opaque_piece_percent": 50, "daylight_through_a_10_nm_film_percent": 23, "width_of_hyperbolic_range_eV": 0.0, "absorption_of_a_small_sphere_in_water_um2_per_um3": {"400 to 700 nm": 10, "700 to 1350 nm": 7.6}, "mean_interband_ε2_from_800_to_2500_nm": 15}, "ground_state": {"method": "r²SCAN", "program": "dft", "energy_above_hull_meV_per_atom": 0, "magnetic_order": "none"}, "notes_on_the_results": {"notes": ["The free electrons' plasma energy is 4.49 eV (4.7 across c and 4.1 along c). The plasmon is given for light polarised across c, where the crystal conducts best. That polarisation's ε₁ first rises through zero at 1.23 eV, but with an ε₂ of 8.5 that is too damped to count as a plasmon. The lowest zero that is sharp, or has little loss, is the plasmon at 16.68 eV.", "Up to 8 eV, the mean ε₂ of the transitions between bands has local peaks of 27 at 0.6 eV and 20 at 3.2 eV. For light polarised across c, the ε₂ of the transitions between bands is already over 1 at 0.3 eV, the lowest energy that is looked at, so no onset is given. A clear window, in which it stays under 1 just above the plasmon, is looked for only where the plasmon lies under 5 eV.", "At 633 nm, by axis, ε is 9.8 + 13i across c and 17 + 30i along c. Depending on the polarisation, it reflects 41% across c and 56% along c, a contrast of 14 points by the unrounded values.", "Between 0.5 and 5 eV, a small sphere of it in water absorbs with its most prominent peak at 4.00 eV, where its cross-section for each volume is 48 μm² per μm³ and ε is −4.1 + 5.6i for the polarisation that absorbs most. By 5 eV that cross-section has risen further, to 66. The sphere's plasmon needs ε₁ near −3.5 and a small ε₂.", "From 2.20 eV to 2.71 eV, ε₁ is negative for one polarisation and positive for another, and that is the widest of several such stretches. But to count as hyperbolic it has to be larger in size than ε₂ in both, and no such range is 0.05 eV wide. Within that stretch it comes nearest at 2.48 eV, where ε is 11 + 18i across c and −4.2 + 20i along c."]}, "run_times": {"this_property": ["r²SCAN single point with independent-particle optics (6 atoms, 847 k-points, 37 empty bands): 15 min on 4 vCPUs (AMD EPYC)."]}}